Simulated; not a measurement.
{"formula": "BaPdF4", "space_group": "I4/mcm", "property": "core-level shift in X-ray photoemission", "of": {"line": "F 1s", "reference": "LiF, in space group 225"}, "method": {"name": "r²SCAN without spin–orbit coupling, with a core electron taken out of one atom in a supercell of 48 atoms, and the valence electrons relaxed (ΔSCF). Our own script subtracts the reference crystal's result", "program": "VASP 6.6.1, with our DFT code and pydefect 0.10.1 for a charged supercell's images", "known_error": "We have set no line of F against a measurement. Counted from the valence band's top, O's line in four ionic oxides came out 1.1 to 1.4 eV too high in our tests, and any such error in the reference's line makes this shift too low, unless this crystal shares it."}, "notes": ["The hole leaves the supercell charged. The screening part includes a correction of +0.82 eV for its periodic images, with the electrons' permittivity of 2.6 to 2.7 that our DFT code gives in r²SCAN.", "Counted from the valence band's top, as the known error's measurements of such crystals are too, a shift tells as much of that top as of the atom's charge. Counted from the Fermi level, as most spectra are, the line would lie higher by up to that top's real distance from the conduction band. The top is r²SCAN's, whose error differs between kinds of state, so a small shift between two crystals with unlike tops may be the functional's.", "The reference is counted from its valence band's top, so the shift is higher than it would be from its Fermi level, by up to its gap. The reference's hole is corrected for its periodic images, and that is subtracted with it.", "A positive shift is a higher binding energy than the reference's. The initial-state part is from the level's depth in the ground state, and the screening part is positive where the hole is screened less well than in the reference. Satellites, vibrations and surfaces are left out.", "The level's depth is from the crystal's own cell, and the screening part from two runs of the supercell with the same settings, with the hole and without. There the hole's atom is a species of its own, and the others may have softer PAW files.", "The reference was calculated at its measured structure.", "The remaining notes are on the crystal's structure and ground state.", "In our tests on compounds of Rh, Ir, Pd, Pt or Au with oxygen or a halogen, the gap in r²SCAN was typically 30 to 50% narrower than HSE06's, which may itself be too wide."], "values": {"binding_energy_shift_eV": 1.83, "initial_state_part_eV": 3.21, "screening_part_eV": -1.38, "counted_from": "the valence band's top", "reference_counted_from": "the valence band's top"}, "structure": {"cell": {"a": 6.181, "c": 10.881}, "sites": [["Ba", "4a", 0, 0, 0.25], ["Pd", "4d", 0, 0.5, 0], ["F", "16l", 0.1611, 0.6611, 0.128]], "relaxed_in": "r²SCAN", "starting_structure": "a calculated one from the Materials Project"}, "ground_state": {"method": "r²SCAN", "program": "our DFT code", "energy_above_hull_meV_per_atom": 0, "magnetic_order": "none"}, "notes_on_the_results": {"notes": ["Only the shift is given, since we have no measured line of the reference to set a scale."]}, "run_times": {"this_property": ["Our DFT code, r²SCAN DFPT permittivity and Born charges with their ground state (12 atoms, 5×5×5 k-mesh, 5×5×5 k-mesh for the density and further k-points of its own for the field's response): 13 s on 16 vCPUs (AMD EPYC).", "Our DFT code, r²SCAN DFPT permittivity and Born charges with their ground state (2 atoms, 8×8×8 k-mesh, 8×8×8 k-mesh for the density and further k-points of its own for the field's response): 19 s on 4 vCPUs (Intel Xeon).", "pydefect, image-charge correction, 2 runs: 2 s each on 4 vCPUs.", "Its runs, timed or not, include those on its reference."]}}